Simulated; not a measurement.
{"formula": "SrNi2Rh3", "space_group": "P6/mmm", "property": "surface energy and work function", "of": {"face": "(1 0 -1 1)", "terminations": ["half a plane of Ni, with Rh at 0.50 Å beneath it as cut", "half a plane of Ni, with SrRh2 at 1.00 Å beneath it as cut"]}, "method": {"name": "r²SCAN on a slab", "program": "dft", "known_error": "In our r²SCAN tests on four faces of Fe and Ni, work functions were 0.25 to 1.0 eV too low, and Fe's mean surface energy matched measurement; other magnets' are untested."}, "notes": ["The slab was started in the crystal's magnetic order, and no other was tried at the face.", "The surface stress is rough: in our test on one face of a metal, it went from 0.8 to 1.9 N/m with the mesh and the thickness.", "The cut leaves half of one plane on each side, and a face that ends in a whole plane can have very different values.", "The slab's two sides differ, so its energy and stress are their means, and any pair of numbers is in the order of the terminations.", "The slab is bare and stoichiometric. A learned potential (PET-OMat) chose its cut and starting positions, from which r²SCAN relaxed it, with its middle held. A reconstruction may have been missed, and no other thickness was tried."], "caution": "Some of these results are doubtful; see the notes after them.", "structure": {"cell": {"a": 5.289, "c": 3.977}, "sites": [["Sr", "1a", 0, 0, 0], ["Ni", "2c", "1/3", "2/3", 0], ["Rh", "3g", 0.5, 0, 0.5]], "relaxed_in": "r²SCAN", "starting_structure": "a calculated one from the Alexandria database", "slab": {"atoms": 48, "thickness_A": 12.0, "surface_cell": {"a": 6.62, "b": 9.99, "gamma": 76.2}}}, "values": {"mean_surface_energy_J_per_m2": 1.83, "work_function_eV": [4.22, 3.73], "mean_tensile_surface_stress_averaged_over_directions_N_per_m": 1.3, "outer_atoms_move_out_from_slab_middle_A": [{"Ni": -0.06}, {"Ni": -0.24}]}, "ground_state": {"method": "r²SCAN", "program": "dft", "energy_above_hull_meV_per_atom": 58, "magnetic_order": "antiferromagnetic", "kind_of_order_is_decided_in_this_method": false}, "notes_on_the_results": {"notes": ["Those differ slightly, which adds to the error of any difference between the runs, and can by itself fail a check.", "The cut breaks 18.7 Ni–Rh (2.51 Å), 18.7 Sr–Rh (3.31 Å), 7.8 Sr–Ni (3.05 Å), 6.2 Rh–Rh (2.64 Å) and 4.7 Ni–Ni (3.05 Å) bonds per nm², for the two new faces together.", "Another cut of this face gives 1.82 J/m², as the mean of its two sides.", "Another cut of this face gives 1.85 J/m².", "The remaining notes are on the crystal's structure and ground state.", "The magnetic order is undecided, since the lowest states are too close to rank with confidence. DFT often gives a metal weak moments that the real one lacks, so this one's may not be real."]}, "run_times": {"this_property": ["The learned potential PET-OMat, first guess at the structure, which DFT may not use (6 atoms): 8 s on 4 vCPUs (Intel Xeon).", "The learned potential PET-OMat, screening and relaxations of candidate slabs, 3 runs (at most 96 atoms): from 33 s (1 face) to 3.0 min (12 faces) on 16 vCPUs (Intel Xeon), summing to 4.4 min.", "r²SCAN relaxation in a fixed cell, with its SCF unconverged, 3 runs (spin-polarised, cell with vacuum): from 16 min (18 atoms, 70 k-points, 2 steps) to 77 min (36 atoms, 28 k-points) on 16 vCPUs (Intel Xeon), summing to 2.6 h.", "r²SCAN relaxation in a fixed cell (18 atoms, 70 k-points, spin-polarised, cell with vacuum, 6 steps): 79 min on 16 vCPUs (Intel Xeon).", "r²SCAN relaxation in a fixed cell, 2 runs (spin-polarised, cell with vacuum): 1.8 h (36 atoms, 28 k-points, 4 steps) and 4.5 h (48 atoms, 24 k-points, 7 steps) on 32 vCPUs (Intel Xeon).", "r²SCAN single point, 9 runs (spin-polarised): from 78 s (6 atoms, 2,662 k-points) to 17 min (48 atoms, 54 k-points, cell with vacuum) on 16 vCPUs (Intel Xeon), summing to 54 min.", "r²SCAN single point, 2 runs (6 atoms, spin-polarised): 1.7 min (2,057 k-points) and 7.5 min (2,310 k-points) on 4 vCPUs (Intel Xeon).", "r²SCAN relaxation in a fixed cell, 3 runs (spin-polarised, cell with vacuum): from 1.8 min (18 atoms, 49 k-points, 4 steps) to 20 min (48 atoms, 24 k-points, 8 steps) on 16 vCPUs (Intel Xeon), summing to 26 min.", "Together these used 289 vCPU-hours.", "These runs were for 6 cuts of its faces together."]}}